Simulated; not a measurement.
{"formula": "Er3Fe2Ge3", "space_group": "Cmcm", "property": "magnetic ground state among collinear orders", "method": {"name": "r²SCAN", "program": "our DFT code", "known_error": "On metals of V to Ni other than oxides and halides in our tests, it told rightly whether a magnet has a net moment or is an antiferromagnet in 82 of 96, made strong magnets' net moments 14% too large on average, and gave moments to 13 of 22 that have no magnetic order. Its competing phases and elements may have used any of our builds. Put on one zero, their energies agreed within 0.13 meV per atom in nine of ten, but about one magnetic run in fifty ended in another state."}, "notes": ["The moments are spins alone, and a site's is that within a sphere whose radius is about 0.4 of its atom's shortest bond.", "A label such as Er1 counts that element's sites, in the structure's order.", "Er is calculated as trivalent, with its 4f electrons held in the core, so their moment and levels are left out. Its PAW file is pslibrary's, regenerated with an added f projector that was set by agreement with VASP.", "r²SCAN puts the magnetic metals Cr, Fe and Co too low in energy beside many of their compounds, so one that has been made can seem unstable, most of all where that element is among its competing phases.", "Plain r²SCAN's moments in the antiferromagnetic metals that we tested were about right where the measured ones are large, but 1 to 2 μB too high where those are about 2 μB or less. Plain r²SCAN also gives moments, small or large, to many metals that have no magnetic order."], "caution": "Some of these results are doubtful; see the notes after them.", "structure": {"cell": {"a": 4.189, "b": 10.553, "c": 13.814}, "sites": [["Er", "4c", 0, 0.1409, 0.25], ["Er", "8f", 0, 0.4207, 0.1113], ["Fe", "8f", 0, 0.2856, 0.5883], ["Ge", "4c", 0, 0.8387, 0.25], ["Ge", "8f", 0, 0.1192, 0.0421]], "relaxed_in": "r²SCAN", "starting_structure": "a calculated one from the Materials Project"}, "values": {"magnetic_order_without_4f_moments": "antiferromagnetic", "kind_of_order_is_decided_in_this_method": true, "net_moment_without_4f_moments_μB_per_formula_unit": 0.0, "site_moments_without_4f_moments_μB": {"Er1": [0.03, -0.03], "Er2": [0.06, -0.06], "Fe": [2.58, -2.58]}, "list_of_orders": [{"order": "spins opposed in all of the Fe–Fe pairs at 3.28 Å, none at 4.15 Å, none at 4.49 Å and all at 5.22 Å", "energy_meV_per_magnetic_atom": -35}, {"order": "the ground state's order (spins opposed in half of the Fe–Fe pairs at 3.28 Å, all at 4.15 Å, none at 4.49 Å and none at 5.22 Å)", "energy_meV_per_magnetic_atom": -31}, {"order": "spins opposed in half of the Fe–Fe pairs at 3.28 Å, all at 4.15 Å, all at 4.49 Å and none at 5.22 Å", "energy_meV_per_magnetic_atom": -26}, {"order": "spins opposed in all of the Fe–Fe pairs at 3.28 Å, none at 4.15 Å, all at 4.49 Å and all at 5.22 Å", "energy_meV_per_magnetic_atom": -19.8}, {"order": "parallel spins", "energy_meV_per_magnetic_atom": 0}]}, "ground_state": {"method": "r²SCAN", "program": "our DFT code", "energy_above_hull_meV_per_atom": 59}, "notes_on_the_results": {"notes": ["By their coarse meshes of k-points, the list's energies can be several meV off.", "Spins are opposed in half of the Fe–Fe pairs at 3.30 Å and in all at 4.19 Å. The spins form (110) layers 1.7 to 2.2 Å apart, two up and two down.", "This is the lowest state found from 14 collinear starts. The list's distances and energies, per Fe, are from rougher runs with fewer k-points, on the structure relaxed from parallel spins. With the two compared states relaxed and with the full k-points, this state lies 54 meV per Fe below parallel spins. The order that is lowest in the list ends 3.1 meV per Fe above this one. The list leaves out further states, from −6.3 up.", "In its magnetic order, a distortion shifts atoms by up to 0.04 Å, which is averaged out in the structure that is given."]}}